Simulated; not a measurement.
{"formula": "FeCo", "space_group": "P4mm", "property": "optical response and colour of a metal", "method": {"name": "r²SCAN", "program": "dft", "known_error": "In our tests on 21 metals, its reflectance near 633 nm missed the measured one by 4 percentage points in the median, but by 19 to 28 in copper, TiN and AuAl₂, and in an earlier test by 38 in VN."}, "notes": ["The spectrum is that of independent particles, without local fields or spin–orbit coupling. The free electrons' damping isn't calculated, but taken as 0.1 eV. The transitions between bands are smeared by 0.1 eV, and their lifetimes, which would smooth peaks and dips, are left out.", "A reflectance is a flat surface's at normal incidence, and the colour is that of its mirror reflection in daylight. They and ε are means over polarisations. The film is free-standing and has that mean ε, and the sunlight is AM1.5G. The sphere is far smaller than the wavelength, and a value for a range is a mean over photon energy. The dip is the lowest clear local minimum from 390 to 750 nm, and its place is only rough.", "These are the figures of the magnetic order that is given, and can change much with that order. The plasma energy and colour can be far off if the moments are false.", "The lowest plasmon is taken as the first energy at which ε₁ rises through zero with an ε₂ under 2, or under 5 if that zero is sharp. The strongest peak of energy loss can lie far higher.", "The remaining notes are on the crystal's structure and ground state.", "r²SCAN puts the magnetic metals Cr, Fe and Co too low in energy beside many of their compounds, so one that has been made can seem unstable, most of all where that element is among its competing phases.", "r²SCAN can give a metal moments that are too large, or that the real one lacks, and can choose the wrong order."], "values": {"unscreened_plasma_energy_of_free_electrons_eV": 6.71, "least_unscreened_plasma_energy_over_polarisations_eV": 6.56, "polarisation_of_plasmon_and_onset": "none, as they are those of the mean ε", "lowest_plasmon_eV": 6.85, "interband_onset_eV": null, "reflectance_percent": {"450 nm": 50, "550 nm": 50, "633 nm": 54, "650 nm": 55}, "permittivity_at_633_nm": {"ε1": -2.6, "ε2": 17}, "dip_in_reflectance": {"wavelength_nm": 520, "reflectance_percent": 49}, "interband_ε2": {"0.5 eV": 36, "0.75 eV": 24, "1 eV": 24, "1.25 eV": 16, "1.5 eV": 17, "2 eV": 16, "3 eV": 18, "5 eV": 4.8}, "plasmonic_quality_−ε1/ε2_at_633_nm": 0.15, "colour_CIELAB": {"L*": 76, "a*": 3, "b*": 1, "C*": 3}, "sunlight_absorbed_by_an_opaque_piece_percent": 37, "daylight_through_a_10_nm_film_percent": 27, "width_of_hyperbolic_range_eV": 0.0, "absorption_of_a_small_sphere_in_water_um2_per_um3": {"400 to 700 nm": 14, "700 to 1350 nm": 5.8}, "mean_interband_ε2_from_800_to_2500_nm": 22}, "structure": {"cell": {"a": 2.827, "c": 11.419}, "sites": [["Fe", "1a", 0, 0, 0], ["Fe", "1a", 0, 0, 0.2486], ["Fe", "1a", 0, 0, 0.4986], ["Fe", "1b", 0.5, 0.5, 0.8674], ["Co", "1a", 0, 0, 0.7463], ["Co", "1b", 0.5, 0.5, 0.1236], ["Co", "1b", 0.5, 0.5, 0.3722], ["Co", "1b", 0.5, 0.5, 0.6204]], "relaxed_in": "r²SCAN", "starting_structure": "a calculated one from the Alexandria database"}, "ground_state": {"method": "r²SCAN", "program": "dft", "energy_above_hull_meV_per_atom": 45, "magnetic_order": "ferromagnetic"}, "notes_on_the_results": {"notes": ["The free electrons' plasma energy is 6.71 eV (6.8 across c and 6.6 along c). The mean ε₁ first rises through zero at 2.24 eV, but with an ε₂ of 16 that is too damped to count as a plasmon. The lowest zero that is sharp, or has little loss, is the plasmon at 6.85 eV. By axis, the lowest plasmons are: none under 8 eV (a zero at 2.24 eV is too damped) across c and 6.82 eV (a zero at 2.23 eV is too damped) along c.", "Up to 8 eV, the mean ε₂ of the transitions between bands has local peaks of 20 at 3.3 eV and 7.1 at 7.4 eV. It is already over 1 at 0.3 eV, the lowest energy that is looked at, so no onset is given. A clear window, in which it stays under 1 just above the plasmon, is looked for only where the plasmon lies under 5 eV.", "The absorption of a small sphere of it in water has no strong, clear peak between 0.5 and 5 eV, but rises to 101 μm² per μm³ by 5 eV. The sphere's plasmon needs ε₁ near −3.5 and a small ε₂.", "The remaining notes are on the crystal's structure and ground state.", "The crystal lies 45 meV per atom above another structure of this formula, a measured one (COD 9004229) in space group Pm-3m."]}, "run_times": {"this_property": ["r²SCAN single point with independent-particle optics (8 atoms, 972 k-points, 151 bands, k·p interpolation between the k-points, spin-polarised): 5.0 min on 4 vCPUs (AMD EPYC)."]}}